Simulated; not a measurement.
{"material": "amorphous SiO₂/largely crystalline HfO₂ with an oxide layer of 75% La and 25% Ba", "family": "dipole layers between amorphous silica and largely crystalline hafnia", "design": {"dopant": "La", "codopant": "Ba", "share": 25}, "added_cations_1e14_per_cm2": {"Ba": 1.81, "La": 5.44}, "method": "Learned potentials made this structure. NEP89 quenched the two films, and PET-MAD relaxed them, and then, with every mass set to 25 u, melted the middle of the stack at 5000 K, held it at 3200 K for 4.5 ps, cooled it to 1400 K in 9 ps and then to 100 K, and relaxed it. r²SCAN at 500 eV (PAW, Γ point, dipole correction) then relaxed it for up to 12 steps, towards 0.12 eV/Å. Atoms tagged 0 stayed where the potentials put them, and those tagged 2 moved as one body. The undoped stacks' and crystalline oxides' values were calculated beforehand in the DFT code, with the same PAW files. A threshold shift is the vacuum step of a blank, which is the same stack with a layer of HfO₂, less this stack's.", "check_against_measurements": "This method missed its check: for six elements, differences between mean shifts were 0.32 V off, where 0.25 was allowed and predicting no change gives 0.44. That supports a large change's direction, and not its size. The other quantities are unchecked. No measured shift was compared for Ba.", "limits": "There is no silicon channel, gate metal or fixed charge, and the layer was put at the interface by hand. The potentials have no explicit long-range electrostatics. PET-MAD's energies favour large dipoles more than r²SCAN's do, so it probably exaggerates differences between layers. The slab's free faces can set its gap. The melt's height is fixed by an assumed volume for each oxide, which the added thickness mostly repeats.", "note": "This is one small glass. Its step scatters from glass to glass by 0.6 to 1.2 V, depending on the layer, so only the mean of many is a prediction. A state's shares are as the DFT code divides it among the atoms, and another division would give other shares.", "zero_of_the_shifts": "The blank only adds HfO₂ to HfO₂, which should shift nothing, yet its vacuum step lies 0.26 ± 0.05 V from that of the stack with no layer, for an unknown cause. So the zero of these shifts is unsure by about that much, and those from the blank were mostly more negative than the measured ones.", "threshold_shift_of_all_cells_V": {"mean": -0.888, "standard_error": 0.074, "cells": 128, "mean_from_the_stack_with_no_layer": -0.624}, "r2SCAN": {"vacuum_step_hafnia_less_silica_eV": -1.475, "slab_gap_eV": 3.255, "highest_filled_state_shares": {"O": 0.94, "Si": 0.06, "Hf": 0.0, "Ba": 0.0, "La": 0.0}, "lowest_empty_state_shares": {"O": 0.43, "Si": 0.0, "Hf": 0.48, "Ba": 0.0, "La": 0.08}, "threshold_shift_V": 0.246, "largest_force_left_eV_per_angstrom": 0.056, "dopants": {"Ba": {"effective_coordination_number": 5.26, "oxygen_bond_angstrom": 2.733, "share_of_its_oxygens_on_Si": 0.25, "share_of_its_oxygens_on_Hf": 0.83}, "La": {"effective_coordination_number": 5.19, "oxygen_bond_angstrom": 2.437, "share_of_its_oxygens_on_Si": 0.07, "share_of_its_oxygens_on_Hf": 0.89}}, "Si_O_Si_bridges": 46, "oxygens_on_one_Si": 4, "O_O_bonds": 0}, "structure_from_the_learned_potentials": {"cell_angstrom": [10.5, 10.5, 30.0], "elements": "O Si O O Si Si O O O O O Si O Si O Si O O Si O O O O Si Si O Si O Si O Si O O O Si Si O O Si O O O Si O Si O Si Si Si O O O Si Si O O O Si O O O O O O O Si O O O O O O O O O Hf Hf O O O O O O O O Hf O O O O O O O Hf O O O O O O Hf Hf O O O O Hf O Hf Hf O O O Hf Hf O O O O Hf O O O Hf O Hf O O O Hf Hf Hf O Hf O Hf O Hf Hf Hf Hf O O Hf O Ba La O La O O O La La La O O La O O O O Ba", "tags": "1000001100100110001011011011110010101011100100010011000011100010000010102122111222221221122212122111122111111221111212211121222222222211112211111111111111111111111", "positions_angstrom": [[8.408, 9.377, 9.825], [5.124, 1.172, 6.411], [5.323, 3.706, 8.749], [8.865, 1.651, 6.114], [7.66, 2.62, 6.633], [10.136, 1.412, 7.084], [7.805, 7.262, 15.263], [3.907, 0.38, 10.646], [8.237, 4.099, 6.38], [4.528, 6.225, 8.755], [0.076, 8.351, 12.455], [8.641, 9.618, 8.241], [7.549, 8.554, 5.389], [6.871, 0.117, 13.043], [8.2, 1.013, 12.784], [0.167, 6.698, 8.775], [8.772, 8.165, 7.539], [3.753, 8.69, 9.216], [2.897, 10.045, 9.656], [9.89, 0.076, 7.962], [10.203, 4.115, 10.38], [5.486, 1.028, 12.887], [0.75, 8.021, 7.979], [9.805, 7.156, 11.737], [1.144, 9.601, 12.195], [2.434, 0.303, 8.274], [7.361, 8.582, 10.755], [8.191, 7.46, 11.631], [3.158, 4.154, 11.756], [3.382, 4.516, 10.219], [5.025, 7.752, 8.799], [9.002, 6.321, 5.57], [5.968, 1.929, 10.523], [10.246, 2.674, 8.112], [9.601, 1.485, 12.099], [6.013, 2.256, 8.946], [3.796, 2.661, 12.104], [3.163, 4.462, 7.351], [0.147, 2.622, 9.722], [1.637, 4.353, 12.285], [6.692, 9.546, 11.837], [3.552, 1.296, 6.03], [1.809, 5.321, 7.049], [4.003, 5.096, 12.813], [9.44, 5.14, 6.599], [1.423, 5.681, 8.602], [2.34, 0.419, 6.665], [0.064, 4.26, 11.939], [8.935, 7.883, 5.93], [7.305, 10.165, 7.516], [1.656, 9.612, 10.639], [9.899, 2.993, 12.768], [4.047, 4.688, 8.743], [1.264, 8.144, 6.43], [5.156, 1.198, 8.049], [0.493, 4.634, 6.329], [6.216, 7.842, 9.91], [4.724, 1.465, 11.48], [9.5, 1.644, 10.505], [9.471, 5.82, 8.076], [0.996, 1.225, 6.259], [10.416, 8.448, 5.526], [9.857, 5.681, 12.462], [2.024, 6.709, 6.183], [6.22, 2.295, 5.921], [6.49, 9.203, 6.468], [7.465, 2.416, 8.237], [5.609, 8.139, 7.323], [10.372, 7.085, 10.264], [2.268, 9.375, 6.142], [1.592, 2.264, 10.171], [5.518, 10.246, 5.733], [4.412, 5.047, 24.561], [0.447, 5.284, 20.934], [6.896, 10.296, 22.793], [8.371, 3.296, 24.18], [9.668, 6.787, 20.339], [6.496, 3.148, 18.951], [2.473, 6.648, 18.686], [1.646, 3.293, 22.794], [4.414, 8.545, 24.558], [6.893, 3.297, 22.798], [9.618, 3.305, 22.593], [4.414, 1.546, 24.558], [2.337, 9.372, 13.235], [5.781, 5.047, 23.088], [4.371, 10.298, 22.601], [4.449, 9.354, 16.123], [3.066, 8.509, 20.494], [1.646, 6.793, 22.797], [1.972, 1.541, 24.608], [9.666, 1.548, 24.546], [8.449, 8.559, 19.963], [0.532, 5.044, 23.08], [2.84, 0.69, 15.438], [7.226, 8.548, 24.609], [1.971, 5.041, 24.61], [2.334, 1.978, 17.538], [0.466, 9.374, 15.486], [5.416, 1.426, 21.014], [9.621, 10.288, 20.354], [0.536, 8.542, 23.077], [4.367, 6.798, 22.602], [5.443, 5.049, 20.979], [5.776, 8.646, 20.84], [5.247, 1.616, 16.832], [6.189, 8.482, 15.693], [2.922, 0.503, 19.496], [4.347, 10.073, 20.579], [0.536, 1.542, 23.077], [7.226, 1.545, 24.608], [0.371, 8.548, 20.934], [2.751, 4.243, 15.525], [6.72, 8.719, 18.978], [5.066, 3.261, 20.337], [1.972, 8.544, 24.608], [8.195, 2.536, 16.893], [6.895, 6.796, 22.798], [1.648, 10.294, 22.792], [1.615, 8.595, 19.076], [8.432, 5.482, 19.489], [2.343, 9.298, 17.403], [9.664, 5.049, 24.554], [7.017, 1.37, 17.864], [9.666, 8.545, 24.549], [8.372, 6.794, 24.181], [4.366, 3.302, 22.603], [9.619, 6.797, 22.592], [7.224, 5.046, 24.611], [3.117, 3.292, 24.187], [8.372, 10.295, 24.178], [5.783, 1.546, 23.086], [9.622, 10.297, 22.592], [3.118, 10.292, 24.184], [7.529, 9.807, 17.346], [3.668, 0.368, 17.399], [0.329, 1.527, 20.871], [1.749, 2.215, 19.401], [3.118, 6.792, 24.187], [5.784, 8.547, 23.086], [3.855, 5.769, 14.721], [0.283, 3.351, 18.652], [3.169, 3.584, 19.818], [2.443, 9.074, 15.231], [8.205, 1.017, 19.609], [7.029, 5.763, 13.425], [1.27, 5.268, 17.233], [6.896, 9.96, 14.486], [7.508, 4.974, 17.182], [0.049, 7.303, 18.589], [2.441, 7.022, 15.458], [5.336, 10.246, 18.756], [9.047, 3.335, 20.189], [3.119, 6.07, 20.694], [9.47, 8.112, 16.55], [9.613, 5.624, 16.592], [0.271, 0.45, 12.564], [4.198, 2.512, 14.94], [0.217, 10.184, 18.752], [6.441, 7.337, 17.626], [5.511, 4.663, 15.353], [5.182, 7.299, 14.459], [0.195, 1.393, 16.109]]}, "structure_after_r2SCAN": {"cell_angstrom": [10.5, 10.5, 30.0], "elements": "O Si O O Si Si O O O O O Si O Si O Si O O Si O O O O Si Si O Si O Si O Si O O O Si Si O O Si O O O Si O Si O Si Si Si O O O Si Si O O O Si O O O O O O O Si O O O O O O O O O Hf Hf O O O O O O O O Hf O O O O O O O Hf O O O O O O Hf Hf O O O O Hf O Hf Hf O O O Hf Hf O O O O Hf O O O Hf O Hf O O O Hf Hf Hf O Hf O Hf O Hf Hf Hf Hf O O Hf O Ba La O La O O O La La La O O La O O O O Ba", "tags": "1000001100100110001011011011110010101011100100010011000011100010000010102122111222221221122212122111122111111221111212211121222222222211112211111111111111111111111", "positions_angstrom": [[8.432, 9.364, 9.821], [5.124, 1.172, 6.411], [5.323, 3.706, 8.749], [8.865, 1.651, 6.114], [7.66, 2.62, 6.633], [10.136, 1.412, 7.084], [7.7, 7.073, 15.083], [3.872, 0.342, 10.645], [8.237, 4.099, 6.38], [4.528, 6.225, 8.755], [0.008, 8.365, 12.413], [8.641, 9.618, 8.241], [7.549, 8.554, 5.389], [6.856, 0.104, 12.994], [8.165, 1.04, 12.769], [0.167, 6.698, 8.775], [8.772, 8.165, 7.539], [3.753, 8.69, 9.216], [2.871, 10.02, 9.641], [9.89, 0.076, 7.962], [10.138, 4.117, 10.376], [5.462, 1.009, 12.865], [0.75, 8.021, 7.979], [9.766, 7.141, 11.725], [1.093, 9.587, 12.109], [2.434, 0.303, 8.274], [7.36, 8.581, 10.729], [8.154, 7.439, 11.605], [3.103, 4.097, 11.691], [3.323, 4.461, 10.162], [5.025, 7.752, 8.799], [9.002, 6.321, 5.57], [5.939, 1.922, 10.52], [10.246, 2.674, 8.112], [9.573, 1.484, 12.072], [6.013, 2.256, 8.946], [3.74, 2.61, 12.059], [3.163, 4.462, 7.351], [0.096, 2.629, 9.727], [1.606, 4.362, 12.25], [6.673, 9.59, 11.746], [3.552, 1.296, 6.03], [1.809, 5.321, 7.049], [4.004, 5.051, 12.676], [9.44, 5.14, 6.599], [1.423, 5.681, 8.602], [2.34, 0.419, 6.665], [0.032, 4.257, 11.929], [8.935, 7.883, 5.93], [7.305, 10.165, 7.516], [1.576, 9.6, 10.545], [9.898, 2.976, 12.754], [4.047, 4.688, 8.743], [1.264, 8.144, 6.43], [5.156, 1.198, 8.049], [0.493, 4.634, 6.329], [6.222, 7.833, 9.89], [4.693, 1.427, 11.459], [9.439, 1.653, 10.481], [9.471, 5.82, 8.076], [0.996, 1.225, 6.259], [10.416, 8.448, 5.526], [9.835, 5.677, 12.463], [2.024, 6.709, 6.183], [6.22, 2.295, 5.921], [6.49, 9.203, 6.468], [7.465, 2.416, 8.237], [5.609, 8.139, 7.323], [10.36, 7.055, 10.264], [2.268, 9.375, 6.142], [1.525, 2.276, 10.224], [5.518, 10.246, 5.733], [4.348, 4.919, 24.286], [0.382, 5.15, 20.656], [6.832, 10.168, 22.519], [8.307, 3.168, 23.906], [9.592, 6.651, 20.078], [6.472, 3.013, 18.686], [2.422, 6.531, 18.408], [1.583, 3.165, 22.52], [4.35, 8.417, 24.283], [6.83, 3.169, 22.523], [9.555, 3.177, 22.318], [4.351, 1.418, 24.283], [2.345, 9.313, 13.051], [5.718, 4.919, 22.813], [4.308, 10.17, 22.326], [4.402, 9.236, 15.912], [2.994, 8.39, 20.222], [1.583, 6.665, 22.522], [1.908, 1.413, 24.333], [9.602, 1.42, 24.272], [8.376, 8.419, 19.74], [0.469, 4.915, 22.805], [2.795, 0.573, 15.245], [7.162, 8.419, 24.334], [1.907, 4.913, 24.335], [2.327, 1.906, 17.301], [0.438, 9.279, 15.257], [5.36, 1.299, 20.743], [9.572, 10.152, 20.076], [0.472, 8.414, 22.803], [4.304, 6.67, 22.328], [5.401, 4.915, 20.704], [5.69, 8.505, 20.6], [5.202, 1.482, 16.622], [6.135, 8.344, 15.523], [2.853, 0.41, 19.265], [4.274, 9.949, 20.319], [0.473, 1.414, 22.802], [7.163, 1.417, 24.333], [0.314, 8.419, 20.66], [2.666, 4.17, 15.303], [6.645, 8.561, 18.754], [5.028, 3.133, 20.062], [1.908, 8.416, 24.334], [8.14, 2.344, 16.599], [6.832, 6.668, 22.524], [1.585, 10.166, 22.517], [1.546, 8.439, 18.812], [8.357, 5.36, 19.238], [2.303, 9.195, 17.186], [9.601, 4.92, 24.279], [6.981, 1.221, 17.608], [9.603, 8.417, 24.274], [8.308, 6.666, 23.907], [4.303, 3.173, 22.328], [9.555, 6.669, 22.318], [7.161, 4.918, 24.336], [3.053, 3.164, 23.912], [8.309, 10.166, 23.904], [5.72, 1.417, 22.812], [9.558, 10.169, 22.318], [3.055, 10.164, 23.909], [7.452, 9.613, 17.124], [3.626, 0.25, 17.195], [0.284, 1.388, 20.594], [1.72, 2.124, 19.154], [3.055, 6.664, 23.912], [5.721, 8.418, 22.811], [3.801, 5.71, 14.579], [0.218, 3.178, 18.368], [3.134, 3.496, 19.551], [2.416, 8.968, 15.039], [8.164, 0.885, 19.346], [6.883, 5.619, 13.171], [1.182, 5.106, 17.001], [6.909, 9.851, 14.381], [7.422, 4.872, 16.912], [-0.019, 7.144, 18.326], [2.356, 6.93, 15.267], [5.271, 10.097, 18.521], [8.991, 3.194, 19.915], [3.087, 5.947, 20.41], [9.452, 7.972, 16.273], [9.551, 5.473, 16.343], [0.24, 0.44, 12.515], [4.091, 2.436, 14.819], [0.119, 10.009, 18.453], [6.286, 7.177, 17.429], [5.444, 4.598, 15.216], [5.117, 7.221, 14.233], [0.146, 1.282, 15.901]]}, "run_times": ["melt and quench of 2 cells with the learned potential PET-MAD, 64 runs (163 atoms): 2,052 to 6,384 s each on 4 vCPUs (AMD EPYC, Intel Xeon).", "r²SCAN relaxation, 128 runs (163 atoms): 150 to 1,364 s each on 16 vCPUs (AMD EPYC, Intel Xeon).", "HSE06 single point, 4 runs (163 atoms): 572 to 714 s each on 16 vCPUs (AMD EPYC)."]}